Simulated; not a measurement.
{"formula": "Sc9Sn3N2", "space_group": "P-3m1", "property": "Bader charges", "method": {"name": "r²SCAN, with Bader's analysis of an all-electron density by linearised augmented plane waves (LAPW), on the structure that was relaxed by PAW", "program": "The DFT code, after a first analysis in the DFT code", "known_error": "LAPW is used since a first analysis by PAW showed a very flat density between the atoms. There a small change of the density can create, remove or multiply the electrons outside the atoms, and the DFT code warns that even a small error or strain can change an atom's charge by over 1 e. We give no figure for LAPW's own error, and these values are for one functional, one volume and one k-mesh, and for its default basis. A larger basis can still change or remove a faint maximum."}, "notes": ["Sites are numbered by element in the order of the structure's list, and are given only where an element's atoms differ by 0.05 e or more.", "A Bader charge is not an oxidation state: in a salt it's usually smaller, and in an alloy it also counts how the atoms share the space.", "Our own script averages the atoms' charges, and gives any maximum of the density on a bond between two like atoms of a non-metal or metalloid to those atoms.", "Electrons between the atoms, as in an electride, count as an atom's unless the density has a maximum there.", "The values leave out spin–orbit coupling."], "caution": "The crystal's structure or ground state is in some doubt; see the notes after the results.", "structure": {"cell": {"a": 6.325, "c": 7.749}, "sites": [["Sc", "3e", 0.5, 0, 0], ["Sc", "6i", 0.1679, 0.8321, 0.3299], ["Sn", "1a", 0, 0, 0], ["Sn", "2d", "1/3", "2/3", 0.6636], ["N", "2d", "1/3", "2/3", 0.1621]], "relaxed_in": "r²SCAN", "starting_structure": "a calculated one from the Alexandria database"}, "values": {"mean_charges_e": {"Sc": 1.27, "Sn": -2.38, "N": -2.08}, "charges_of_unlike_sites_e": {"Sc1": 1.48, "Sc2": 1.17}, "mean_basin_volumes_Å3": {"Sc": 13.3, "Sn": 39.4, "N": 14.8}, "electrons_outside_the_atoms_per_formula_unit": 0.12}, "ground_state": {"method": "r²SCAN", "program": "dft", "energy_above_hull_meV_per_atom": 17, "magnetic_order": "ferromagnetic", "kind_of_order_is_decided_in_this_method": false}, "notes_on_the_results": {"notes": ["The density has maxima away from the nuclei, whose 0.12 electrons per formula unit belong to no atom.", "Those maxima are faint: on the way to a nearby nucleus the density falls by at most 0.063%. The charges of a formula unit's atoms add up to the electrons outside the atoms, and so depend on them too.", "A run by PAW on the same build, with a cutoff of 700 eV, has 0.11 electrons per formula unit outside the atoms, and the same charges within 0.01 e.", "The LAPW run was spin-polarised, and its cell of 14 atoms ended with an absolute magnetisation of 4.54 μB, for the first analysis's 4.49.", "The remaining notes are on the crystal's structure and ground state.", "The magnetic order is undecided, since the lowest states are too close to rank with confidence. DFT often gives a metal weak moments that the real one lacks, so this one's may not be real."]}, "run_times": {"this_property": ["r²SCAN single point with Bader charges (14 atoms, 486 k-points, spin-polarised): 36 s on 16 vCPUs (AMD EPYC).", "r²SCAN all-electron LAPW single point with Bader charges (14 atoms, 486 k-points, spin-polarised): 8.8 min on 4 vCPUs (Intel Xeon).", "r²SCAN single point with Bader charges (14 atoms, 486 k-points, spin-polarised, 700 eV cutoff): 6.6 min on 4 vCPUs (Intel Xeon).", "Together these used 71 vCPU-minutes."]}}